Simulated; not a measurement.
{"formula": "Dy4NiGa12", "space_group": "Im-3m", "property": "plasma frequency and Fermi velocity", "method": {"name": "r²SCAN", "program": "Our DFT code and BoltzTraP2 26.3.1", "known_error": "In our tests on 28 metals, its plasma frequencies missed the measured ones by 13% in the median and were mostly too high, most of all in the magnets Fe and FeSn, at 1.7 and 2.6 times the measured."}, "notes": ["BoltzTraP2 interpolated the bands from 1140 irreducible k-points. The sums over the Fermi surface are at 300 K, without spin–orbit coupling. The plasma frequency is Drude's, unscreened. All electrons are taken to have one mean free path λ, which isn't calculated. Correlations that make electrons heavier are left out.", "The remaining notes are on the crystal's structure and ground state.", "Dy is calculated as trivalent, with its 4f electrons held in the core, so their moment and levels are left out. Its PAW file is pslibrary's, regenerated with an added f projector that was set by agreement with VASP."], "structure": {"cell": {"a": 8.499}, "sites": [["Dy", "8c", 0.25, 0.25, 0.25], ["Ni", "2a", 0, 0, 0], ["Ga", "12d", 0.25, 0, 0.5], ["Ga", "12e", 0.2879, 0, 0]], "relaxed_in": "r²SCAN", "starting_structure": "a calculated one from the Materials Project"}, "values": {"plasma_frequency_eV": 3.32, "rms_fermi_velocity_1e5_m_per_s": 6.27, "resistivity_times_mean_free_path_1e-16_ohm_m2": 30.3}, "ground_state": {"method": "r²SCAN", "program": "our DFT code", "energy_above_hull_meV_per_atom": 14, "magnetic_order_without_4f_moments": "none"}, "notes_on_the_results": {"notes": ["On their own k-mesh, these sums have 0.19 states per eV and atom at the Fermi level."]}, "run_times": {"this_property": ["Our DFT code, r²SCAN single point with band energies (17 atoms, 6×6×6 k-mesh, bands at 20 k-points): 20 s on 4 vCPUs (AMD EPYC).", "Our DFT code, r²SCAN single point with band energies, 10 runs (17 atoms, 6×6×6 k-mesh): from 9 s (bands at 35 k-points) to 83 s (bands at 1,140 k-points) on 16 vCPUs (AMD EPYC), summing to 5.7 min.", "BoltzTraP2, band interpolation and Boltzmann transport, 6 runs (17 atoms, 6 bands): from 6 s (20 irreducible k-points) to 24 s (1,140 irreducible k-points) on 4 vCPUs (AMD EPYC), summing to 65 s.", "Together these used 96 vCPU-minutes."]}}